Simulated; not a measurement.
{"material": "amorphous Si₅₉B₃₁Ti₁₀ oxide", "family": "silicate glasses and oxynitrides", "design": {"base": "Si", "second": "Ti", "second_percent": 10, "third": "B", "third_percent": 31, "fourth": null, "fourth_percent": 0, "nitrogen": 0}, "nominal_atomic_percent": {"B": 10.9, "O": 64.85, "Si": 20.74, "Ti": 3.51}, "method": "The learned potential PET-MAD-S 1.6 cooled 6 melts of about 100 atoms (starting temperature 4200 to 4500 K) at 120 K/ps, with its pressure corrected to DFT's, to 45% of their starting temperature, and then to 300 K in a few ps. r²SCAN+rVV10 then relaxed each glass's atoms and volume at 0 K. Springs kept the hot anions from pairing. So fast a quench leaves more disorder than a real glass has, and the composition may really crystallise or unmix. VASP then calculated the cells in r²SCAN+rVV10 at one k-point, without spin. A learned potential proposes how the ions follow a strain or a field, and directions in which it slides are pinned. That can leave one cell's modulus a fifth too high. The moduli are Voigt's averages, an upper bound. Neighbours are counted within 1.32 times the cation's usual distance to its three nearest anions, and their means are over the cations. The mean bond length averages each kind of bond's median. The formation energy is from the elements' crystals and molecules, with no correction. The electrons' responses are plain r²SCAN's. The spectrum is of independent electrons on a finer mesh, with the empty bands raised by HSE06's shift. Tauc's line is fitted where α is 30,000 to 100,000 per cm, and no gap is given where it ends well below the cells' lowest transitions. The index is at 633 nm, from ε∞ in a finite field, with that spectrum's dispersion.", "check_against_measurements": {"summary": "Against measurements on dense films and bulk glasses of oxides and oxynitrides, this method's mean error, and its root-mean-square error in a change, were: density 1% low and 5% (45 cases); Young's modulus 18% low and 21% (29 cases); index 1% high and 3% (34 cases); dielectric constant κ 3% low and 37% (76 cases); Tauc gap 13% low and 23% (31 cases, and 1 with no value). Over amorphous materials of all sorts, they were 1% high and 2% for 50 bond lengths, and 1% high and 13% for 53 coordination numbers. No formation energy or thermal conductivity was compared.", "properties": {"density": {"bar": "met", "least_change_taken_as_resolved": "12%"}, "Young's modulus": {"bar": "missed, with an error in a change of 21% (23% among films), against a bar of 11% and 64% for predicting no change", "least_change_taken_as_resolved": "26%"}, "refractive index": {"bar": "missed, with an error in a change of 4.1% among films, against a bar of 3.5% and 19% for predicting no change", "least_change_taken_as_resolved": "7%"}, "dielectric constant κ": {"bar": "missed, with an error in a change of 37% (45% among films), against a bar of 15% and 90% for predicting no change", "least_change_taken_as_resolved": "57%"}, "Tauc gap": {"bar": "missed, with an error in a change of 23%, against a bar of 9% and 39% for predicting no change", "least_change_taken_as_resolved": "26%"}, "mean bond length": {"bar": "missed, with an error in a change of 2.7% among films, against a bar of 2% and 22% for predicting no change", "least_change_taken_as_resolved": "4%"}, "mean coordination number": {"bar": "missed, with an error in a change of 13% (15% among films), against a bar of 10% and 69% for predicting no change", "least_change_taken_as_resolved": "17%"}}}, "density_g_per_cm3": {"mean": 2.117, "standard_error": 0.053, "cells": 6}, "youngs_modulus_gpa": {"mean": 43.963, "standard_error": 2.367, "cells": 6}, "refractive_index": {"mean": 1.501, "standard_error": 0.022, "cells": 3}, "static_dielectric_constant": {"mean": 4.018, "standard_error": 0.194, "cells": 3}, "tauc_gap_ev": {"mean": 5.364, "standard_error": 0.408, "cells": 3}, "mean_coordination": {"mean": 3.722, "standard_error": 0.021, "cells": 6}, "mean_bond_length_angstrom": {"mean": 1.58, "standard_error": 0.005, "cells": 6}, "formation_energy_ev_per_atom": {"mean": -2.862, "standard_error": 0.01, "cells": 6}, "neighbours": {"B": {"O": {"number": 3.015, "median_distance_angstrom": 1.371}}, "O": {"B": {"number": 0.509, "median_distance_angstrom": 1.371}, "Si": {"number": 1.276, "median_distance_angstrom": 1.619}, "Ti": {"number": 0.233, "median_distance_angstrom": 1.821}}, "Si": {"O": {"number": 3.992, "median_distance_angstrom": 1.619}}, "Ti": {"O": {"number": 4.333, "median_distance_angstrom": 1.821}}}, "spectrum": {"note": "Near and below the gap it includes the defect states that so fast a quench leaves.", "photon_energy_ev": [4.4, 4.9, 5.4, 5.9, 6.4, 6.9, 7.4, 7.9, 8.4], "epsilon_2": [0.0, 0.009, 0.082, 0.468, 0.626, 0.664, 0.69, 0.723, 0.647]}, "notes_on_the_results": {"remarks": ["Cell 1 gave no response to a field. Its Born charges missed their sum rule by over 0.1 e an atom, as a stalled run's can, and it is left out.", "HSE06's highest filled and lowest empty levels at Γ, which may be a defect's, lie 4.92, 5.22, 5.20, 5.11 eV apart in the cells. It puts the six levels on each side of the gap 1.36 eV further apart, on average, than r²SCAN does.", "Tauc's line is fitted to the cells' mean r²SCAN spectrum of independent electrons, raised by that much, where α is 30,000 to 100,000 cm⁻¹. α first reaches 10,000 cm⁻¹ at 5.40 eV and 100,000 cm⁻¹ at 6.05 eV.", "The cells' own indices are 1.533, 1.511, 1.458, and those cells' mean density is 2.106 g/cm³."]}, "run_times": ["melt and quench on the learned potential PET-MAD-S 1.6, 6 runs (97 to 102 atoms): 3,377 to 8,002 s each on 4 vCPUs (AMD EPYC, Intel Xeon).", "r²SCAN+rVV10 relaxation in VASP, 6 runs (97 to 102 atoms): 286 to 1,701 s each on 16 vCPUs (AMD EPYC, Intel Xeon).", "r²SCAN response to a field in VASP, 4 runs (97 to 102 atoms): 1,452 to 1,757 s each on 16 vCPUs (AMD EPYC, Intel Xeon).", "r²SCAN response to a field in VASP (again, by damped steps, as the Born charges had missed their sum rule), with no result: 1,890 s on 16 vCPUs (AMD EPYC).", "r²SCAN+rVV10 elastic constants in VASP, 6 runs (97 to 102 atoms): 870 to 1,732 s each on 16 vCPUs (AMD EPYC, Intel Xeon).", "HSE06 levels in VASP, 4 runs (97 to 102 atoms): 116 to 154 s each on 16 vCPUs (AMD EPYC, Intel Xeon).", "r²SCAN optical spectrum in VASP, 4 runs (97 to 102 atoms): 466 to 735 s each on 16 vCPUs (AMD EPYC, Intel Xeon).", "r²SCAN response to a field in VASP (again, by damped steps, as the Born charges had missed their sum rule), 2 runs (100 to 102 atoms): 1,111 to 1,145 s each on 16 vCPUs (Intel Xeon).", "r²SCAN+rVV10 force constants in VASP, 3 runs (100 to 102 atoms): 518 to 911 s each on 16 vCPUs (AMD EPYC, Intel Xeon)."]}